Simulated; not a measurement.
{"formula": "CsK2Fe3(P2O7)2Cl", "space_group": "P-1", "property": "orbital make-up of the electronic states", "method": {"name": "r²SCAN+U (U = 2.5 eV on Fe), with Löwdin's projections of the states", "program": "our DFT code", "known_error": "In our tests on eleven compounds of Cr to Ni, VASP's U, which acts on other orbitals than our DFT code's, gave the d states 1 to 9 points more of the valence edge, in one made the lowest empty state another band's, and moved the d states' centre up by up to 0.4 eV and the anion's p down by up to 0.6 in the five where those were compared, while another choice of orbitals often changes a share by 10 to 60% of itself."}, "notes": ["Our DFT code projects the states on free atoms' orbitals, made orthogonal by Löwdin's method, and our own script averages over energy, so counts and shares are approximate.", "A shell's centre is the mean energy of the middle 80% of its filled states, over all its element's atoms, and its marks are the means around their 10% and 90% points. Its count includes its share of the bonds, so a formally empty shell has one too.", "What a shell has below the lowest energy that is counted, as in the 2s bands of N, O and F, is left out, so its count can be short.", "Energies are from the valence-band top, and states are counted down to −12 eV, or −17 for Cs 5p and K 3p. A shell may have gaps between its marks, so its centre is a mean and needn't be a level. Weight in a distant band can pull a mark far out, and the centre too.", "The U lowers the filled states of the shell that it acts on and raises the empty ones, so these figures depend on its size.", "The shares of the highest filled and the lowest empty state are means over any states that are degenerate with them. Those within 0.3 eV can differ, since a flatter band nearby can outweigh that state.", "The rest of the states lies in shells that aren't named, such as most elements' outer s, or in no orbital, as between the atoms. Most metals' empty p shells aren't projected on, so their neighbours' counts and shares take in part of that weight.", "The empty d shell of Cs isn't projected on, so the other atoms' shares take in part of that weight.", "These states are calculated without spin–orbit coupling, which would split Cs 5p.", "The remaining notes are on the crystal's structure and ground state.", "In our tests on oxides, the gap in r²SCAN with a U missed measured ones by 0.5 eV on average, and was about as often too wide as too narrow.", "r²SCAN+U can choose the wrong magnetic order, or give one to a crystal that really has none."], "caution": "The crystal's structure or ground state is in some doubt; see the notes after the results.", "structure": {"cell": {"a": 5.331, "b": 7.61, "c": 9.647, "alpha": 79.94, "beta": 76.11, "gamma": 89.6}, "sites": [["Cs", "1a", 0, 0, 0], ["K", "2i", 0.1472, 0.5907, 0.6699], ["Fe", "1e", 0.5, 0.5, 0], ["Fe", "2i", 0.1714, 0.1093, 0.588], ["P", "2i", 0.3671, 0.7107, 0.2988], ["P", "2i", 0.4152, 0.0936, 0.2513], ["O", "2i", 0.0844, 0.6986, 0.3836], ["O", "2i", 0.1713, 0.0866, 0.3763], ["O", "2i", 0.3397, 0.9089, 0.6925], ["O", "2i", 0.4067, 0.9054, 0.1931], ["O", "2i", 0.4192, 0.2315, 0.1203], ["O", "2i", 0.425, 0.5752, 0.2], ["O", "2i", 0.4513, 0.2916, 0.6017], ["Cl", "1c", 0, 0.5, 0]], "relaxed_in": "r²SCAN+U (U = 2.5 eV on Fe)", "starting_structure": "a measured one from the Crystallography Open Database"}, "values": {"filled_shells": {"Cs 5p": {"electrons_per_atom": 6.0, "centre_eV": -8.0, "lower_mark_eV": -8.4, "upper_mark_eV": -6.9}, "K 3p": {"electrons_per_atom": 6.0, "centre_eV": -12.51, "lower_mark_eV": -12.6, "upper_mark_eV": -12.4}, "Fe 3d": {"electrons_per_atom": 6.2, "centre_eV": -3.4, "lower_mark_eV": -6.2, "upper_mark_eV": -0.5}, "P 3p": {"electrons_per_atom": 1.1, "centre_eV": -6.89, "lower_mark_eV": -10.0, "upper_mark_eV": -3.7}, "O 2p": {"electrons_per_atom": 5.1, "centre_eV": -4.63, "lower_mark_eV": -8.2, "upper_mark_eV": -2.3}, "Cl 3p": {"electrons_per_atom": 5.7, "centre_eV": -2.35, "lower_mark_eV": -4.0, "upper_mark_eV": -1.8}}, "shares_within_0.3_eV_of_the_valence_band_top_percent": {"Fe 3d": 89, "O 2p": 8, "Cl 3p": 2, "the rest": 1}, "shares_within_0.3_eV_of_the_conduction_band_bottom_percent": {"Fe 3d": 88, "O 2p": 4, "P 3p": 1, "the rest": 8}, "shares_of_the_highest_filled_state_percent": {"Fe 3d": 89, "O 2p": 6, "Cl 3p": 4, "the rest": 1}, "shares_of_the_lowest_empty_state_percent": {"Fe 3d": 92, "O 2p": 4, "P 3p": 1, "the rest": 3}}, "ground_state": {"method": "r²SCAN+U", "program": "our DFT code", "energy_above_hull_meV_per_atom": 0, "magnetic_order": "antiferromagnetic"}, "notes_on_the_results": {"notes": ["The highest energy at which Cs 5p holds most of the states is −7.77 eV, with no empty range between that and the next filled states. The highest energy at which K 3p holds most of the states is −12.42 eV, and the next band begins 1.05 eV above that.", "The remaining notes are on the crystal's structure and ground state.", "The electrons with a U may settle in several states, and this is the lowest that a search found in this cell."]}, "run_times": {"this_property": ["Our DFT code, r²SCAN+U single point with density of states (50 atoms, 36 k-points, 288-point k-mesh for the density of states, spin-polarised): 9.1 min on 16 vCPUs (AMD EPYC)."]}}